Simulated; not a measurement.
{"formula": "GaPO3Se", "space_group": "P1", "property": "infrared spectrum", "method": {"name": "r²SCAN, from the harmonic vibrations at Γ and the Born charges", "program": "dft", "known_error": "In our tests of r²SCAN on 200 measured infrared and Raman lines of 41 crystals, half of the frequencies were within 1.6% and nine in ten within 7%, soft ones worst, but no intensity was compared with a measurement."}, "notes": ["By symmetry, the optical modes are 15A, seen in both Raman and infrared spectra.", "Only a few kinds of bond are examined in naming a mode's motion, so it may also stretch others.", "The lines are at their harmonic, transverse frequencies. Stability away from Γ wasn't calculated. Intensities are areas, averaged over directions and for a mole of the formula as it's written. A relative one has the largest as 100. Only the main shares of the kinetic energy are given.", "The remaining notes are on the crystal's structure and ground state.", "The gap in r²SCAN is typically 20 to 30% too narrow, by our tests."], "caution": "Some of these results are doubtful; see the notes after them.", "structure": {"cell": {"a": 4.867, "b": 5.015, "c": 5.562, "alpha": 112.66, "beta": 92.83, "gamma": 117.77}, "sites": [["Ga", "1a", 0, 0, 0], ["P", "1a", 0.7417, 0.4893, 0.2334], ["O", "1a", 0.4077, 0.2662, 0.2543], ["O", "1a", 0.7333, 0.7458, 0.1519], ["O", "1a", 0.8538, 0.2857, 0.0233], ["Se", "1a", 0.1256, 0.7389, 0.6113]], "relaxed_in": "r²SCAN", "starting_structure": "a calculated one from the Open Quantum Materials Database"}, "values": {"infrared_active_lines": 15, "strongest_line_cm-1": 1058, "its_intensity_km_per_mol": 1057, "total_intensity_km_per_mol": 4371, "highest_polar_longitudinal_frequency_cm-1": 1140, "lines": [{"frequency_cm-1": 69, "symmetry": "A", "relative_intensity": 0, "raman_active": true, "kinetic_energy": "Se 61%, O 18%, Ga 16%"}, {"frequency_cm-1": 144, "symmetry": "A", "relative_intensity": 3, "raman_active": true, "kinetic_energy": "O 81%", "motion": "turns PO₃ groups"}, {"frequency_cm-1": 193, "symmetry": "A", "relative_intensity": 7, "raman_active": true, "kinetic_energy": "Ga 48%, Se 27%, O 23%"}, {"frequency_cm-1": 251, "symmetry": "A", "relative_intensity": 11, "raman_active": true, "kinetic_energy": "Se 34%, O 33%, Ga 32%"}, {"frequency_cm-1": 264, "symmetry": "A", "relative_intensity": 4, "raman_active": true, "kinetic_energy": "O 58%, Ga 22%, Se 16%"}, {"frequency_cm-1": 283, "symmetry": "A", "relative_intensity": 11, "raman_active": true, "kinetic_energy": "O 53%, Ga 18%, Se 16%"}, {"frequency_cm-1": 320, "symmetry": "A", "relative_intensity": 9, "raman_active": true, "kinetic_energy": "O 54%, Ga 18%, P 16%"}, {"frequency_cm-1": 368, "symmetry": "A", "relative_intensity": 16, "raman_active": true, "kinetic_energy": "O 51%, Ga 22%"}, {"frequency_cm-1": 439, "symmetry": "A", "relative_intensity": 12, "raman_active": true, "kinetic_energy": "O 89%", "motion": "bends PO₃ groups"}, {"frequency_cm-1": 509, "symmetry": "A", "relative_intensity": 4, "raman_active": true, "kinetic_energy": "P 44%, O 43%"}, {"frequency_cm-1": 583, "symmetry": "A", "relative_intensity": 58, "raman_active": true, "kinetic_energy": "O 47%, P 46%", "motion": "bends PO₃ groups"}, {"frequency_cm-1": 599, "symmetry": "A", "relative_intensity": 11, "raman_active": true, "kinetic_energy": "O 69%, P 23%", "motion": "bends PO₃ groups"}, {"frequency_cm-1": 1003, "symmetry": "A", "relative_intensity": 70, "raman_active": true, "kinetic_energy": "O 92%", "motion": "stretches P–O symmetrically"}, {"frequency_cm-1": 1031, "symmetry": "A", "relative_intensity": 97, "raman_active": true, "kinetic_energy": "O 64%, P 36%", "motion": "stretches P–O antisymmetrically"}, {"frequency_cm-1": 1058, "symmetry": "A", "relative_intensity": 100, "raman_active": true, "kinetic_energy": "O 61%, P 39%", "motion": "stretches P–O antisymmetrically"}]}, "ground_state": {"method": "r²SCAN", "program": "dft", "energy_above_hull_meV_per_atom": 87, "magnetic_order": "none"}, "notes_on_the_results": {"notes": ["The second strongest line, at 1031 cm⁻¹, is 97% as strong as the strongest, so a small error could make them change places.", "The Born charges, as means over directions and each element's atoms, are 2.98 for Ga, 3.58 for P, −1.94 for O and −0.72 for Se. A line's dipole needn't follow from the mean Born charges, since their principal values run from 2.98 to 4.48 for P, from −3.47 to −0.98 for O and from −1.51 to −0.32 for Se."]}, "run_times": {"this_property": ["r²SCAN DFPT Γ-point phonons, permittivity and Born charges with their ground state (6 atoms, 80 k-points, further k-points of its own for the field's response): 14 s on 16 vCPUs (AMD EPYC)."]}}